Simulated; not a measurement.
{"formula": "Y2ScIr2", "space_group": "P4/mbm", "property": "relaxed structure and formation energy", "method": {"name": "r²SCAN", "program": "our DFT code", "known_error": "On alloys and other crystals with few anions or none in our tests, it missed measured formation enthalpies by 0.05 eV per atom and volumes by 1.5% on average. Its competing phases and elements may have used any of our builds. Put on one zero, their energies agreed within 0.13 meV per atom in nine of ten, but about one magnetic run in fifty ended in another state."}, "notes": ["A learned potential took the relaxation's first steps, and DFT finished it. No distortion of lower symmetry was looked for, except any that an order of spins or orbitals brings, so the crystal may be unstable against one.", "The values with spin–orbit coupling rest on a further run, with no atom moved. All the others leave it out. In our tests on six compounds, our DFT code and VASP differed by 0.01 eV per atom on average in the coupling's effect on the formation energy.", "The hull is built from a list of measured and predicted phases of these elements, in the same method. Most of those were relaxed by a learned potential and then loosely by DFT, which in a few left the potential's cell as it was.", "In our tests the cohesive energies of 22 transition metals missed by 0.4 eV per atom on average, and a compound carries its elements' errors in proportion.", "The states at the Fermi level are averaged over about 0.1 eV.", "The formation energy is relative to hcp Y (ferromagnetic in r²SCAN, unlike the real metal; the moments lower that metal by about 40 meV per Y atom), hcp Sc (ferromagnetic in r²SCAN, unlike the real metal; the moments lower that metal by about 40 meV per Sc atom) and fcc Ir.", "Our list of phases has no other structure of this formula, so none was compared."], "values": {"formation_energy_eV_per_atom": -0.815, "energy_above_hull_meV_per_atom": 97, "cohesive_energy_eV_per_atom": 6.12, "band_gap_eV": 0.0, "states_at_fermi_level_per_eV_per_atom": 0.56, "unenhanced_sommerfeld_coefficient_mJ_per_K2_per_mol_of_atoms": 1.31, "density_g_per_cm3": 9.31, "volume_Å3_per_atom": 21.65, "magnetic_order": "none", "formation_energy_with_spin_orbit_eV_per_atom": -0.797, "band_gap_with_spin_orbit_eV": 0.0, "states_at_fermi_level_with_spin_orbit_per_eV_per_atom": 0.53, "dimensions_of_bonding": 3, "is_polar": false, "nearest_neighbours_Å": {"Ir–Ir": 2.71, "Sc–Ir": 2.81, "Y–Ir": 2.88}, "neighbours": {"Y": "6 Ir (2 at 2.88 and 4 at 3.05 Å), 4 Sc at 3.39 Å and 1 Y at 3.51 Å", "Sc": "4 Ir at 2.81 Å and 8 Y at 3.39 Å [distorted cuboctahedron]", "Ir": "1 Ir at 2.71 Å, 2 Sc at 2.81 Å and 6 Y (2 at 2.88 and 4 at 3.05 Å)"}, "lowest_mixture_of_other_formulas": [{"formula": "Y5Ir3", "space_group": "P4/ncc", "share_of_atoms": 0.533, "formation_energy_eV_per_atom": -0.832, "structure_is_from": "the Materials Project"}, {"formula": "ScIr", "space_group": "Pm-3m", "share_of_atoms": 0.267, "formation_energy_eV_per_atom": -1.122, "structure_is_from": "the Materials Project"}, {"formula": "YScIr", "space_group": "Pnma", "share_of_atoms": 0.2, "formation_energy_eV_per_atom": -0.846, "structure_is_by_analogy": true}], "energy_above_that_mixture_meV_per_atom": 97}, "structure": {"cell": {"a": 7.197, "c": 4.18}, "sites": [["Y", "4g", 0.1725, 0.6725, 0], ["Sc", "2b", 0, 0, 0.5], ["Ir", "4h", 0.3671, 0.8671, 0.5]], "relaxed_in": "r²SCAN", "before_relaxation": {"source": "a calculated one from the Open Quantum Materials Database", "space_group": "P4/mbm", "cell": {"a": 7.225, "c": 4.183}, "sites": [["Y", "4g", 0.1715, 0.6715, 0], ["Sc", "2b", 0, 0, 0.5], ["Ir", "4h", 0.3659, 0.8659, 0.5]]}}, "notes_on_the_results": {"notes": ["No lower state came from starting with parallel spins."]}, "run_times": {"relaxation_and_ground_state": ["The learned potential PET-MAD, first guess at the structure, which DFT may not use (10 atoms): 14 s on 4 vCPUs (Intel Xeon).", "Our DFT code, r²SCAN single point, 5 runs (10 atoms): from 13 s (48 k-points, spin-polarised) to 17 s (400 k-points) on 4 vCPUs (Intel Xeon), summing to 79 s.", "Our DFT code, r²SCAN relaxation (10 atoms, 225 k-points, 6 steps): 13 s on 16 vCPUs (Intel Xeon).", "Our DFT code, r²SCAN single point with band energies (10 atoms, 192 k-points, bands at 128 k-points): 14 s on 16 vCPUs (Intel Xeon).", "Our DFT code, r²SCAN single point with density of states (10 atoms, 108 k-points, 864-point k-mesh for the density of states): 23 s on 4 vCPUs (Intel Xeon).", "Our DFT code, r²SCAN+SOC single point with density of states (10 atoms, 108 k-points, 864-point k-mesh for the density of states): 13 s on 16 vCPUs (AMD EPYC).", "Together these used 18 vCPU-minutes."]}}